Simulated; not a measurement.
{"formula": "ScNi6As4", "space_group": "P-6m2", "property": "Bader charges", "method": {"name": "r²SCAN, with Bader's analysis of the density", "program": "our DFT code", "known_error": "In our tests on over 100 crystals, our DFT code's and VASP's mean charges of an element differed by 0.01 e in the median, and by about 0.3 e at most, in perchlorates, where our DFT code's match a calculation with all the electrons."}, "notes": ["Sites are numbered by element in the order of the structure's list, and are given only where an element's atoms differ by 0.05 e or more.", "A Bader charge is not an oxidation state: in a salt it's usually smaller, and in an alloy it also counts how the atoms share the space.", "Our own script averages the atoms' charges, and gives any maximum of the density on a bond between two like atoms of a non-metal or metalloid to those atoms.", "Electrons between the atoms, as in an electride, count as an atom's unless the density has a maximum there."], "values": {"mean_charges_e": {"Sc": 1.6, "Ni": 0.08, "As": -0.51}, "charges_of_unlike_sites_e": {"Ni1": 0.17, "Ni2": -0.02, "As1": -0.42, "As2": -0.54}, "mean_basin_volumes_Å3": {"Sc": 11.0, "Ni": 11.4, "As": 16.7}}, "structure": {"cell": {"a": 6.825, "c": 3.627}, "sites": [["Sc", "1a", 0, 0, 0], ["Ni", "3j", 0.5382, 0.4618, 0], ["Ni", "3k", 0.2014, 0.7986, 0.5], ["As", "1c", "1/3", "2/3", 0], ["As", "3k", 0.8167, 0.1833, 0.5]], "relaxed_in": "r²SCAN", "starting_structure": "a calculated one from the Alexandria database"}, "ground_state": {"method": "r²SCAN", "program": "our DFT code", "energy_above_hull_meV_per_atom": 53, "magnetic_order": "none"}, "run_times": {"this_property": ["Our DFT code, r²SCAN single point with Bader charges (11 atoms, 896 k-points): 69 s on 4 vCPUs (AMD EPYC)."]}}